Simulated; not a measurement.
{"formula": "TiFeIrSn", "space_group": "F-43m", "property": "Mössbauer parameters", "of": {"nucleus": "193Ir"}, "method": {"name": "r²SCAN", "program": "dft", "known_error": "These runs use the DFT code's usual PAW data, as the ground state did."}, "notes": ["The hyperfine field rests on the calculated magnetic order, leaves out its orbital and dipolar parts, which can be as large, and isn't given as a value. It has hardly been tested at this nucleus, and may be several times off.", "Spin–orbit coupling is left out, which can move the gradients at and beside Ir and Sn. In our tests it moved some heavy elements' by next to nothing, and Bi's in Bi₂Se₃ by over half.", "The gradients are those of the magnetic state, whose order, uneven filling of the orbitals or slight distortion can give a site a gradient or an asymmetry that the structure's symmetry forbids.", "The remaining notes are on the crystal's structure and ground state.", "r²SCAN puts the magnetic metals Cr, Fe and Co too low in energy beside many of their compounds, so one that has been made can seem unstable, most of all where that element is among its competing phases.", "r²SCAN can give a metal moments that are too large, or that the real one lacks, and can choose the wrong order."], "caution": "The crystal's structure or ground state is in some doubt; see the notes after the results.", "structure": {"cell": {"a": 6.244}, "sites": [["Ti", "4a", 0, 0, 0], ["Fe", "4c", 0.25, 0.25, 0.25], ["Ir", "4d", 0.75, 0.75, 0.75], ["Sn", "4b", 0.5, 0.5, 0.5]], "relaxed_in": "r²SCAN", "starting_structure": "a calculated one from the Open Quantum Materials Database"}, "values": {"sites": {"Ir": {"isomer_shift_mm_per_s": 0.22, "quadrupole_splitting_mm_per_s": -0.15, "Vzz_1e21_V_per_m2": -0.96, "asymmetry": 0, "Vzz_axis": "along ⟨100⟩", "contact_hyperfine_field_T": null}}}, "ground_state": {"method": "r²SCAN", "program": "dft", "energy_above_hull_meV_per_atom": 106, "magnetic_order": "antiferromagnetic"}, "notes_on_the_results": {"notes": ["The parameters are for atoms at rest. Velocities are for the γ ray of 73 keV. The splitting has the sign of eQVzz, for the ground level's tabulated quadrupole moment Q of +751 mb (Stone, IAEA, INDC(NDS)-0833, 2021).", "At Ir the calculation gives a contact hyperfine field of size 6.6 T.", "By Löwdin's projections in the DFT code, Ir's d orbitals hold 8.18 electrons, and dxy + dx²−y² − (dxz + dyz)/2 − dz² is −0.01, with z along the axis of Vzz. These counts move charge from anions to cations, so they compare only between sites with like neighbours, and to about 0.03 electron. A positive imbalance makes Vzz more positive, but uneven p orbitals, which aren't counted, often outweigh it.", "The isomer shift is against Ir metal, from the density at the nucleus by a straight line that is fitted to the measured shifts of 7 sites. So few sites make the known error itself unsure, and five of them are complex ions, which we calculated in salts of our own choice.", "The structure's symmetry would allow no gradient at Ir, but the magnetic order, or a distortion too slight to be shown, breaks that symmetry.", "The remaining notes are on the crystal's structure and ground state.", "In its magnetic order, a distortion strains the crystal by up to 0.9%, which is averaged out in the structure that is given."]}, "run_times": {"this_property": ["r²SCAN single point with electric field gradients (8 atoms, 3,042 k-points, spin-polarised): 63 s on 16 vCPUs (Intel Xeon).", "r²SCAN single point with electric field gradients on a coarser k-mesh as a check (8 atoms, 1,400 k-points, spin-polarised): 7.4 min on 4 vCPUs (Intel Xeon).", "r²SCAN single point (8 atoms, 720 k-points, spin-polarised): 2.1 min on 4 vCPUs (Intel Xeon).", "Together these used 55 vCPU-minutes."]}}